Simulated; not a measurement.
{"formula": "LiYb2Cl5", "space_group": "C2/c", "property": "band gap", "method": {"name": "HSE06, without phonons or spin–orbit coupling, but for the values that name the coupling", "program": "dft", "known_error": "In our tests on two compounds of divalent ytterbium, HSE06's gap without spin–orbit coupling was 0.3 and 0.85 eV narrower than the measured one."}, "notes": ["The change that spin–orbit coupling makes to the gap is from HSE06 made self-consistent with it.", "HSE06 puts ytterbium's filled 4f levels too high, so a gap that starts from them is too narrow, and far too narrow with the coupling.", "Coordinates of k are in the reciprocal axes of the conventional cell.", "The remaining notes are on the crystal's structure and ground state.", "r²SCAN binds trivalent Yb too weakly, by about 0.6 eV for each Yb atom beyond its usual error, and divalent YbCl₂ by 0.4, in our tests against measurement.", "r²SCAN puts ytterbium's filled 4f states too high, so the real gap may be much wider than r²SCAN's."], "values": {"band_gap_eV": 3.79, "gap_type": "direct", "valence_top_at": "Γ", "conduction_bottom_at": "Γ", "least_direct_gap_eV": 3.79, "band_gap_with_spin_orbit_eV": 3.15, "least_direct_gap_with_spin_orbit_eV": 3.15}, "structure": {"cell": {"a": 15.224, "b": 6.469, "c": 7.112, "beta": 95.66}, "sites": [["Li", "4c", 0.25, 0.25, 0], ["Yb", "8f", 0.1036, 0.2257, 0.5697], ["Cl", "4e", 0, 0.0681, 0.25], ["Cl", "8f", 0.0915, 0.3812, 0.925], ["Cl", "8f", 0.219, 0.0727, 0.3159]], "relaxed_in": "r²SCAN", "starting_structure": "a calculated one from the Materials Project"}, "ground_state": {"method": "r²SCAN", "program": "dft", "energy_above_hull_meV_per_atom": 6, "band_gap_eV": 1.59, "band_gap_with_spin_orbit_eV": 1.03, "magnetic_order": "none"}, "notes_on_the_results": {"notes": ["The valence bands are as high at the zone-boundary point k = (0.5, 0.5, 0), to within 0.01 eV."]}, "run_times": {"this_property": ["HSE06 single point with band energies, 2 runs (16 atoms): 73 s (15 k-points, bands at 1 k-point) and 3.0 min (36 k-points, bands at 4 k-points) on 16 vCPUs (AMD EPYC).", "HSE06+SOC single point with band energies (16 atoms, 15 k-points, bands at 1 k-point): 6.1 min on 32 vCPUs (AMD EPYC).", "Together these used 4.4 vCPU-hours."]}}